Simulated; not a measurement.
{"formula": "PbP2O7", "space_group": "P2_1", "property": "spin–orbit splittings at the band edges", "method": {"name": "r²SCAN with spin–orbit coupling", "program": "dft", "known_error": "In our tests on 11 semiconductors with no atom heavier than tellurium, r²SCAN's split-off energies were typically 5% under the measured ones (in Carrier and Wei, arXiv:cond-mat/0403409), while its gaps are usually too narrow, and its spin splittings have had only one test against measurement (Sakano et al., arXiv:1205.3005)."}, "notes": ["The bands, and so the gap, were made self-consistent with spin–orbit coupling, with no atom moved.", "Coordinates of k are in the reciprocal axes of the conventional cell.", "The remaining notes are on the crystal's structure and ground state.", "The gap in r²SCAN is typically 20 to 30% too narrow, by our tests."], "values": {"r²SCAN_gap_without_the_coupling_eV": 2.56, "r²SCAN_gap_with_the_coupling_eV": 2.58, "valence_top_at": "near k = (0.08, 0, −0.25)", "conduction_bottom_at": "Γ", "valence_spin_splitting_meV": 8, "conduction_spin_splitting_meV": 0, "conduction_spin_splitting_coefficient_α_eV_Å": "under 0.05"}, "structure": {"cell": {"a": 4.979, "b": 8.343, "c": 7.301, "beta": 110.88}, "sites": [["Pb", "2a", 0.0096, 0, 0.2239], ["P", "2a", 0.3905, 0.8166, 0.985], ["P", "2a", 0.3877, 0.7278, 0.5961], ["O", "2a", 0.2191, 0.5737, 0.5892], ["O", "2a", 0.2565, 0.6568, 0.0038], ["O", "2a", 0.2424, 0.9616, 0.0319], ["O", "2a", 0.2919, 0.196, 0.3525], ["O", "2a", 0.2875, 0.3105, 0.8976], ["O", "2a", 0.2822, 0.8226, 0.4077], ["O", "2a", 0.3484, 0.8437, 0.7591]], "relaxed_in": "r²SCAN", "starting_structure": "a calculated one from the Open Quantum Materials Database"}, "ground_state": {"method": "r²SCAN", "program": "dft", "energy_above_hull_meV_per_atom": 35, "magnetic_order": "none"}, "notes_on_the_results": {"notes": ["Without the coupling, neither edge is a threefold level that lies clear of the other bands, so no split-off energy is given.", "Spins at the valence edge: the band's two branches lie 7.7 meV apart. The edge is a valley away from the k-points at which time reversal makes them meet, so it has no linear coefficient.", "Spins at the conduction edge: the band's two branches lie within 1 meV of each other. Near Γ they have no splitting that is linear in k, or one with a coefficient under 0.05 eV Å. The fit gives about 0.006, which is too small to be resolved here."]}, "run_times": {"this_property": ["r²SCAN+SOC single point with band energies (20 atoms, 40 k-points, with a search for the band edges over many further k-points): 72 s on 16 vCPUs (Intel Xeon)."]}}